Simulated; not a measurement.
{"formula": "Ca2Au4Zn5", "space_group": "Fmmm", "property": "electric field gradients and quadrupole couplings", "method": {"name": "r²SCAN", "program": "dft", "known_error": "These runs use's own PAW data, which differ from the ground state's."}, "notes": ["The gradients are for atoms at rest. Vzz is the tensor's principal value of largest size. A coupling is the size of eQVzz/h, for the isotope's tabulated quadrupole moment Q (Stone, IAEA, INDC(NDS)-0833, 2021). A site's number counts its element's sites in the structure's order.", "Spin–orbit coupling is left out, which can move the gradients at and beside Au. In our tests it moved some heavy elements' by next to nothing, and Bi's in Bi₂Se₃ by over half."], "caution": "Some of these results are doubtful; see the notes after them.", "structure": {"cell": {"a": 5.402, "b": 9.261, "c": 16.976}, "sites": [["Ca", "8i", 0, 0, 0.3619], ["Au", "16m", 0, 0.1611, 0.1284], ["Zn", "4a", 0, 0, 0], ["Zn", "8e", 0.25, 0.25, 0], ["Zn", "8f", 0.25, 0.25, 0.25]], "relaxed_in": "r²SCAN", "starting_structure": "a calculated one from the Alexandria database"}, "values": {"sites": {"Ca": {"Vzz_1e21_V_per_m2": 4.3, "asymmetry": 0.11, "isotope": "43Ca", "quadrupole_coupling_size_MHz": 4.25, "highest_NQR_line_MHz": 0.909}, "Au": {"Vzz_1e21_V_per_m2": -14.6, "asymmetry": 0.19, "Vzz_axis": "towards a neighbouring Zn", "isotope": "197Au", "quadrupole_coupling_size_MHz": 193, "highest_NQR_line_MHz": 96.9}, "Zn1": {"Vzz_1e21_V_per_m2": 7.79, "asymmetry": 0.46, "isotope": "67Zn", "quadrupole_coupling_size_MHz": 23.0, "highest_NQR_line_MHz": 6.64}, "Zn2": {"Vzz_1e21_V_per_m2": 6.43, "asymmetry": 0.12, "isotope": "67Zn", "quadrupole_coupling_size_MHz": 19.0, "highest_NQR_line_MHz": 5.67}, "Zn3": {"Vzz_1e21_V_per_m2": 8.02, "asymmetry": 0.71, "isotope": "67Zn", "quadrupole_coupling_size_MHz": 23.7, "highest_NQR_line_MHz": 6.56}}}, "ground_state": {"method": "r²SCAN", "program": "dft", "energy_above_hull_meV_per_atom": 23, "magnetic_order": "none"}, "notes_on_the_results": {"notes": ["By Löwdin's projections in the DFT code, Au's d orbitals hold 9.74 electrons, and dxy + dx²−y² − (dxz + dyz)/2 − dz² is +0.02, with z along the axis of Vzz. These counts move charge from anions to cations, so they compare only between sites with like neighbours, and to about 0.03 electron. A positive imbalance makes Vzz more positive, but uneven p orbitals, which aren't counted, often outweigh it.", "The gradient at Au is less sure than the known error says. Those of linear gold(I) were 11 to 38% too small, and those of square-planar gold(III) up to 1.9 mm/s off, most of all where the measured one is near zero.", "At Ca, Zn1, Zn2 and Zn3, a coarser mesh of k-points may change the gradient by up to a quarter, or by 0.04 × 10²¹ V/m² where it is small."]}, "run_times": {"this_property": ["r²SCAN single point with electric field gradients (11 atoms, 1,029 k-points): 65 s on 4 vCPUs (Intel Xeon).", "r²SCAN single point with electric field gradients on a coarser k-mesh as a check (11 atoms, 448 k-points): 22 s on 4 vCPUs (Intel Xeon).", "r²SCAN single point (11 atoms, 396 k-points): 46 s on 4 vCPUs (AMD EPYC).", "Together these used 8.9 vCPU-minutes."]}}